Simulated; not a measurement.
{"formula": "Fe3Sb(PO4)4", "space_group": "Pm", "property": "Mössbauer parameters", "of": {"nucleus": "121Sb"}, "method": {"name": "r²SCAN", "program": "dft", "known_error": "In our tests its isomer shifts missed 16 measured ones by 0.5 mm/s on average, and its quadrupole couplings missed 83 measured ones of various elements, three of them Sb's, by 10% in the median."}, "notes": ["The parameters are for atoms at rest. Velocities are for the γ ray of 37.13 keV. They are calculated without the U, on the structure and in the magnetic order that r²SCAN+U gave. The coupling is eQVzz, for the ground level's tabulated quadrupole moment Q of −543 mb (Stone, IAEA, INDC(NDS)-0833, 2021).", "The hyperfine field rests on the calculated magnetic order, leaves out its orbital and dipolar parts, and isn't given as a value. At Sb in Pd₂MnSb it was 15% too large (Phys. Rev. C 13, OSTI 7362589).", "The isomer shift is against InSb, from the density at the nucleus by a straight line that is fitted to the measured shifts of 16 sites. In our tests that line put InSb itself at +0.47 mm/s, and not at zero. How well it ranks similar crystals hasn't been tested.", "Spin–orbit coupling is left out, which can move the gradients at and beside Sb. In our tests it moved some heavy elements' by next to nothing, and Bi's in Bi₂Se₃ by over half.", "The gradients are those of the magnetic state, whose order, uneven filling of the orbitals or slight distortion can give a site a gradient or an asymmetry that the structure's symmetry forbids.", "The remaining notes are on the crystal's structure and ground state.", "r²SCAN+U can choose the wrong magnetic order, or give one to a crystal that really has none."], "caution": "The crystal's structure or ground state is in some doubt; see the notes after the results.", "structure": {"cell": {"a": 4.868, "b": 5.973, "c": 9.956, "beta": 91.58}, "sites": [["Fe", "1a", 0, 0, 0], ["Fe", "1a", 0.391, 0, 0.5054], ["Fe", "1b", 0.5063, 0.5, 0.9547], ["Sb", "1b", 0.8834, 0.5, 0.4444], ["P", "1a", 0.5446, 0, 0.8254], ["P", "1a", 0.8392, 0, 0.3123], ["P", "1b", 0.0679, 0.5, 0.1276], ["P", "1b", 0.3242, 0.5, 0.6387], ["O", "1a", 0.1406, 0, 0.3468], ["O", "1a", 0.2385, 0, 0.8513], ["O", "1a", 0.5991, 0, 0.6774], ["O", "1a", 0.7892, 0, 0.1614], ["O", "1b", 0.1494, 0.5, 0.2775], ["O", "1b", 0.2901, 0.5, 0.7889], ["O", "1b", 0.6308, 0.5, 0.609], ["O", "1b", 0.7574, 0.5, 0.1088], ["O", "2c", 0.204, 0.2987, 0.0548], ["O", "2c", 0.1702, 0.3011, 0.5668], ["O", "2c", 0.6927, 0.2014, 0.8999], ["O", "2c", 0.6844, 0.199, 0.3817]], "relaxed_in": "r²SCAN+U (U = 2.5 eV on Fe)", "starting_structure": "a calculated one from the Materials Project"}, "values": {"sites": {"Sb": {"isomer_shift_mm_per_s": -5.87, "quadrupole_coupling_mm_per_s": -2.49, "Vzz_1e21_V_per_m2": 5.68, "asymmetry": 0.07, "Vzz_axis": "at 78° to its shortest bond (to O)", "contact_hyperfine_field_T": null}}}, "ground_state": {"method": "r²SCAN+U", "program": "dft", "energy_above_hull_meV_per_atom": 76, "magnetic_order": "antiferromagnetic", "kind_of_order_is_decided_in_this_method": false}, "notes_on_the_results": {"notes": ["At Sb the calculation gives a contact hyperfine field of size 156.0 T.", "By Löwdin's projections, Sb's valence shell holds 1.60 s and 1.56 p electrons, of which the p orbital along the axis of Vzz holds 0.49 electrons, and the two across it 0.53 each on average. These counts move charge from anions to cations, so they compare only between sites with like neighbours, and to about 0.03 electron. In our tests an imbalance of under 0.2 electron followed the gradient poorly. In a few test crystals an s electron was worth about −19 mm/s of shift, and a p electron +1.", "The remaining notes are on the crystal's structure and ground state.", "The magnetic order is undecided, since the lowest states are too close to rank with confidence.", "The electrons with a U may settle in several states, and this is the lowest that a search found in this cell.", "The ground state's Fermi level lies about 0.7 eV above a gap of about 0.9 eV, with 4 electrons between them for every 48 atoms.", "The crystal comes out as a metal with its U, which suits insulators: a U favours moments, and an order of charges or orbitals that would open a gap can be missed."]}, "run_times": {"this_property": ["r²SCAN single point, 3 runs (48 atoms, spin-polarised): from 82 s (16 k-points) to 7.2 min (168 k-points) on 16 vCPUs (AMD EPYC), summing to 16 min.", "r²SCAN single point with electric field gradients, 2 runs (48 atoms, spin-polarised): 4.5 min (108 k-points) and 8.1 min (180 k-points) on 16 vCPUs (AMD EPYC).", "Together these used 7.5 vCPU-hours."]}}